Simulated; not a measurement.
{"formula": "NiP2", "space_group": "C2/c", "property": "lattice thermal conductivity", "of": {"temperature_K": 600}, "method": {"name": "the phonons' Boltzmann equation with three-phonon, four-phonon and isotope scattering, and wave-like tunnelling between branches, on forces from r²SCAN", "program": "The DFT code, phono3py 4.13 and FourPhonon 1.3, with our own scripts for the force constants", "known_error": "In our test of r²SCAN near 300 K on 44 crystals that are bonded in three dimensions, it lay typically 13% above single crystals' measured values and 50% above polycrystals', and one in ten was off by a factor of 2."}, "notes": ["The conductivity is a mean over directions, for the perfect lattice as it is at 0 K, whether or not that survives to this temperature.", "The force constants were fitted to the forces in 244 randomly displaced supercells, with Born charges found by perturbation theory with r²SCAN.", "The strongest bonds set the cubic forces' share, which says little of a loosely held atom.", "The carriers' medians are weighted by the heat that each mode carries, and that of the free path needn't be the product of the other two. These medians follow whichever modes still carry the heat, so more scattering can raise them.", "The carriers' speed along a direction is only its part that way, and the figures that name no direction are of the mean.", "Branches are counted from the lowest at each wavevector.", "The phonons' mesh has 2,178 wavevectors, and a listed mode's share of the heat is that of all its equivalent wavevectors together. The modes nearest Γ also stand for the longer waves that the mesh misses, so their shares, and those of the lowest frequencies, depend on the mesh.", "Tunnelling between branches is in the conductivity, and is left out of the shares of the heat and of the medians.", "The grains' walls are taken to scatter every phonon. The values by axis within one grain have the bulk crystal's tunnelling.", "Wavevectors q are in the reciprocal axes of the conventional cell.", "The remaining notes are on the crystal's structure and ground state.", "A real form can lie above another if it is made at high pressure or temperature. DFT can also misrank two forms, as r²SCAN puts rutile above anatase, and hcp Co above bcc."], "caution": "The crystal's structure or ground state is in some doubt; see the notes after the results.", "structure": {"cell": {"a": 6.472, "b": 5.574, "c": 5.596, "beta": 119.16}, "sites": [["Ni", "4c", 0.25, 0.25, 0], ["P", "8f", 0.1953, 0.115, 0.3332]], "relaxed_in": "r²SCAN", "starting_structure": "a measured one from the Crystallography Open Database"}, "values": {"conductivity_W_per_m_K": 20, "conductivity_by_axis_W_per_m_K": {"a": 15, "b": 22, "c": 26}, "principal_conductivities_W_per_m_K": [12, 22, 26], "isotopically_pure_conductivity_W_per_m_K": 20, "conductivity_in_100_nm_grains_W_per_m_K": 12, "conductivity_by_axis_within_one_100_nm_grain_W_per_m_K": {"a": 8.1, "b": 14, "c": 16}, "frequency_below_which_heat_is_carried_in_100_nm_grains_cm-1": {"50%": 137, "90%": 232}, "percent_of_heat_by_the_lowest_three_branches_in_100_nm_grains": 58, "lattice_thermal_diffusivity_mm2_per_s": 7.4, "isochoric_heat_capacity_MJ_per_m3_K": 2.68, "heat_carriers": {"median_free_path_nm": 47, "median_speed_km_per_s": 4.0, "median_lifetime_ps": 11, "percent_of_heat_capacity_that_carries_half_the_heat": 1.5}, "heat_carriers_along_the_best_direction": {"median_speed_km_per_s": 3.5, "median_lifetime_ps": 8.3, "percent_of_heat_capacity_that_carries_half_the_heat": 1.1}, "heat_carriers_along_the_worst_direction": {"median_speed_km_per_s": 2.5, "median_lifetime_ps": 34, "percent_of_heat_capacity_that_carries_half_the_heat": 0.29}, "frequency_below_which_heat_is_carried_cm-1": {"50%": 92, "90%": 200}, "percent_of_heat_by_frequency_cm-1": {"0 to 25": 5, "25 to 50": 18, "50 to 75": 20, "75 to 100": 11, "100 to 125": 9, "125 to 150": 9, "150 to 175": 11, "175 to 200": 7, "200 to 225": 3, "225 to 250": 2, "over 250": 4}, "percent_of_heat_by_branch": {"1": 24, "2": 25, "3": 23, "4": 12, "5": 6, "6": 3, "7 to 18": 7}, "modes_that_carry_the_most_heat": [{"branch": 2, "at": "q = (0, 1/11, 1/11)", "equivalent_wavevectors": 4, "frequency_cm-1": 44, "speed_km_per_s": 5.6, "lifetime_ps": 93, "percent_of_heat": 1.9}, {"branch": 2, "at": "q = (1/9, 1/11, −1/11)", "equivalent_wavevectors": 4, "frequency_cm-1": 46, "speed_km_per_s": 5.6, "lifetime_ps": 84, "percent_of_heat": 1.8}, {"branch": 3, "at": "q = (1/9, 1/11, 0)", "equivalent_wavevectors": 4, "frequency_cm-1": 55, "speed_km_per_s": 7.8, "lifetime_ps": 40, "percent_of_heat": 1.6}, {"branch": 3, "at": "q = (0, 1/11, 0)", "equivalent_wavevectors": 2, "frequency_cm-1": 49, "speed_km_per_s": 8.8, "lifetime_ps": 51, "percent_of_heat": 1.5}, {"branch": 2, "at": "q = (1/9, 0, 0)", "equivalent_wavevectors": 2, "frequency_cm-1": 20, "speed_km_per_s": 3.6, "lifetime_ps": 260, "percent_of_heat": 1.4}, {"branch": 1, "at": "q = (1/9, 0, −1/11)", "equivalent_wavevectors": 2, "frequency_cm-1": 22, "speed_km_per_s": 4.0, "lifetime_ps": 210, "percent_of_heat": 1.3}, {"branch": 3, "at": "q = (0, 0, 1/11)", "equivalent_wavevectors": 2, "frequency_cm-1": 50, "speed_km_per_s": 8.9, "lifetime_ps": 37, "percent_of_heat": 1.2}, {"branch": 3, "at": "q = (0, 1/11, 1/11)", "equivalent_wavevectors": 4, "frequency_cm-1": 70, "speed_km_per_s": 8.7, "lifetime_ps": 23, "percent_of_heat": 1.1}], "heat_capacity_weighted_anharmonic_linewidth_percent_of_frequency": 0.89, "cubic_forces_at_classical_thermal_displacements_percent_of_harmonic": 20, "four_phonon_percent_of_heat_carrying_phonons_scattering": 15, "tunnelling_percent_of_conductivity": 1}, "ground_state": {"method": "r²SCAN", "program": "dft", "energy_above_hull_meV_per_atom": 20, "magnetic_order": "none"}, "notes_on_the_results": {"notes": ["The direction of the lowest principal value lies along the normal to b and c.", "The conductivity would be 22% higher without four-phonon scattering, and unchanged in the relaxation-time approximation.", "Our own correction for the longest sound waves, which phono3py's mesh samples poorly, gives 10% of the conductivity.", "By the fitted force constants, the lowest optical mode at Γ is 119 cm⁻¹, with 97% of its kinetic energy on Ni; and the lowest mode of the waves that double the cell, at the zone-boundary point q = (1, 0, 0), is 83 cm⁻¹, moving the atoms mostly along b, with 62% of its kinetic energy on Ni and 38% on P.", "A separate calculation of its harmonic spectrum, by frozen waves, found no imaginary mode at its own wavevectors.", "The remaining notes are on the crystal's structure and ground state.", "The crystal lies 20 meV per atom above another structure of this formula, one built by analogy with a form of CoP₂, in space group Pnnm.", "In r²SCAN, a gap as narrow as this crystal's is often half the real one, or less."]}, "run_times": {"this_property": ["Drawing of randomly displaced supercells: 3 s on 4 vCPUs (AMD EPYC).", "r²SCAN single point, 246 runs: from 9 s (18 atoms, 18 k-points) to 24 s (30 atoms, 16 k-points) on 4 vCPUs (AMD EPYC), summing to 64 min.", "r²SCAN single point, 2 runs (30 atoms, 48 k-points): 15 to 18 s each on 16 vCPUs (AMD EPYC).", "r²SCAN DFPT permittivity and Born charges with their ground state (6 atoms, 441 k-points, further k-points of its own for the field's response): 25 s on 16 vCPUs (AMD EPYC).", "phono3py and FourPhonon, phonon Boltzmann transport with three-phonon scattering and randomly sampled four-phonon processes, after a fit of force constants to given forces (6 atoms, 2,178 three-phonon q-points): 7.0 min on 16 vCPUs (Intel Xeon).", "Together these used 6.4 vCPU-hours."]}}